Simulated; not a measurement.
{"formula": "K4CeAc3O8", "space_group": "R-3m", "property": "orbital make-up of the electronic states", "method": {"name": "r²SCAN+U (U = 1 eV on Ce), with Löwdin's projections of the states", "program": "dft", "known_error": "We haven't tested it with a U on an f shell, and without a U another choice of orbitals often changes a share by 10 to 60% of itself, and typically moves a centre by 0.1 eV, or by 0.3 for an early metal's d and 0.7 for a metal's p."}, "notes": ["The DFT code projects the states on free atoms' orbitals, made orthogonal by Löwdin's method, and our own script averages over energy, so counts and shares are approximate.", "A shell's centre is the mean energy of the middle 80% of its filled states, over all its element's atoms, and its marks are the means around their 10% and 90% points. Its count includes its share of the bonds, so a formally empty shell has one too.", "What a shell has below the lowest energy that is counted, as in the 2s bands of N, O and F, is left out, so its count can be short.", "Energies are from the valence-band top, and states are counted down to −12 eV, or −17 for K 3p. A shell may have gaps between its marks, so its centre is a mean and needn't be a level. Weight in a distant band can pull a mark far out, and the centre too.", "The U lowers the filled states of the shell that it acts on and raises the empty ones, so these figures depend on its size.", "The shares of the highest filled and the lowest empty state are means over any states that are degenerate with them. Those within 0.3 eV can differ, since a flatter band nearby can outweigh that state.", "The d shells of Ce and Ac are wide enough to take in part of the neighbours' states, so their weight in the filled states can be too high.", "The f shell of Ac is empty in the free atom, so its count is mixed in from other states, and its weight in the filled states depends much on the projection.", "These states are calculated without spin–orbit coupling, which would split Ce 4f.", "The remaining notes are on the crystal's structure and ground state.", "In our tests on UO₂, CeO₂ and CeF₃, the gap in r²SCAN+U was about 1 to 3 eV too narrow (against the measured gaps in Chen and Kaltsoyannis, J. Phys. Chem. C 126, 11426, 2022; Lukens et al., Chemical Science, 2023; and Itoh et al., Journal of Luminescence, 2009).", "r²SCAN+U can choose the wrong magnetic order, or give one to a crystal that really has none."], "caution": "Some of these results are doubtful; see the notes after them.", "structure": {"cell": {"a": 7.613, "c": 18.759}, "sites": [["K", "3a", 0, 0, 0], ["K", "9e", 0.5, 0, 0], ["Ce", "3b", 0, 0, 0.5], ["Ac", "9d", 0.5, 0, 0.5], ["O", "6c", 0, 0, 0.2328], ["O", "18h", 0.1619, 0.8381, 0.5651]], "relaxed_in": "r²SCAN+U (U = 1 eV on Ce)", "starting_structure": "a calculated one from the Alexandria database"}, "values": {"filled_shells": {"K 3p": {"electrons_per_atom": 5.9, "centre_eV": -15.2, "lower_mark_eV": -15.6, "upper_mark_eV": -14.9}, "Ce 5d": {"electrons_per_atom": 1.2, "centre_eV": -3.99, "lower_mark_eV": -4.5, "upper_mark_eV": -3.0}, "Ce 4f": {"electrons_per_atom": 1.2, "centre_eV": -0.36, "lower_mark_eV": -3.2, "upper_mark_eV": 0.0}, "Ac 6d": {"electrons_per_atom": 1.1, "centre_eV": -3.97, "lower_mark_eV": -4.5, "upper_mark_eV": -3.1}, "Ac 5f": {"electrons_per_atom": 0.4, "centre_eV": -3.4, "lower_mark_eV": -4.3, "upper_mark_eV": -2.8}, "O 2p": {"electrons_per_atom": 4.9, "centre_eV": -3.54, "lower_mark_eV": -4.4, "upper_mark_eV": -2.8}}, "shares_within_0.3_eV_of_the_valence_band_top_percent": {"Ce 4f": 98, "Ac 6d": 1, "the rest": 1}, "shares_within_0.3_eV_of_the_conduction_band_bottom_percent": {"Ac 6d": 28, "Ce 5d": 9, "O 2p": 7, "Ce 4f": 1, "the rest": 55}, "shares_of_the_highest_filled_state_percent": {"Ce 4f": 99}, "shares_of_the_lowest_empty_state_percent": {"Ac 6d": 5, "O 2p": 5, "the rest": 90}, "other_spins_edge_below_the_valence_band_top_eV": 2.5, "other_spins_edge_above_the_conduction_band_bottom_eV": 0.01, "top_and_bottom_have_opposite_spins": false}, "ground_state": {"method": "r²SCAN+U", "program": "dft", "energy_above_hull_meV_per_atom": 7, "magnetic_order": "ferromagnetic", "kind_of_order_is_decided_in_this_method": false}, "notes_on_the_results": {"notes": ["The highest energy at which K 3p holds most of the states is −14.96 eV, with no empty range between that and the next filled states.", "The rest of the states lies in shells that aren't named, such as most elements' outer s, or in no orbital, as between the atoms. At the conduction-band bottom it is so large that the named shells are a poor description. Most metals' empty p shells aren't projected on, so their neighbours' counts and shares take in part of that weight.", "The remaining notes are on the crystal's structure and ground state.", "The magnetic order is undecided, since the lowest states are too close to rank with confidence. The spins lie 7.6 Å or more apart and hardly couple, so they would be paramagnetic at all but the lowest temperatures.", "The electrons with a U may settle in several states, and this is the lowest that a search found in this cell."]}, "run_times": {"this_property": ["r²SCAN+U single point with density of states (16 atoms, 4×4×4 k-mesh, 9×9×9 k-mesh for the density of states, spin-polarised): 29 s on 16 vCPUs (AMD EPYC)."]}}